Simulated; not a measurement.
{"formula": "K2Ca(TeO3)2", "space_group": "R-3m", "property": "band gap", "method": {"name": "HSE06, without phonons or spin–orbit coupling, but for the values that name the coupling", "program": "dft", "known_error": "In our tests on crystals other than halides to which it gave 4 to 6 eV, HSE06 missed 14 measured band gaps by 0.4 eV on average, nearly always too narrow, and 28 edges of absorption by as much, either way."}, "notes": ["HSE06's band edges were sought on its k-mesh, at points where the ground state's bands lie at or near their edges, and where its own levels pointed to a narrower gap. So a place that symmetry doesn't fix is usually taken from those bands, and is only rough.", "The change that spin–orbit coupling makes to the gap is from HSE06 made self-consistent with it.", "Coordinates of k are in the reciprocal axes of the conventional cell."], "structure": {"cell": {"a": 6.043, "c": 19.194}, "sites": [["K", "6c", 0, 0, 0.1874], ["Ca", "3a", 0, 0, 0], ["Te", "6c", 0, 0, 0.3718], ["O", "18h", 0.1609, 0.8391, 0.587]], "relaxed_in": "r²SCAN", "starting_structure": "a calculated one, made by putting other elements into a structure from the Materials Project or the Crystallography Open Database and relaxing it with the learned potential PET-OMat"}, "values": {"band_gap_eV": 4.89, "gap_type": "indirect", "valence_top_at": "zone-boundary point k = (0, 0.5, 1)", "conduction_bottom_at": "near k = (0.32, 0.31, 0.05)", "least_direct_gap_eV": 4.93, "least_direct_gap_at": "near k = (0.35, 0.32, 0.08)", "band_gap_with_spin_orbit_eV": 4.89, "least_direct_gap_with_spin_orbit_eV": 4.93}, "ground_state": {"method": "r²SCAN", "program": "dft", "energy_above_hull_meV_per_atom": 32, "band_gap_eV": 4.07, "band_gap_with_spin_orbit_eV": 4.07, "magnetic_order": "none"}, "run_times": {"this_property": ["HSE06 single point with band energies, 2 runs (11 atoms, 25 k-points): 8 s (bands at 5 k-points) and 9 s (bands at 3 k-points) on 16 vCPUs (AMD EPYC).", "HSE06+SOC single point with band energies (11 atoms, 25 k-points, bands at 3 k-points): 69 s on 16 vCPUs (Intel Xeon 6975P-C).", "Together these used 23 vCPU-minutes."]}}